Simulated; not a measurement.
{"formula": "Pd5Cu7", "space_group": "C2/m", "property": "plasma frequency and Fermi velocity", "method": {"name": "r²SCAN", "program": "The DFT code and BoltzTraP2 26.3.1", "known_error": "In our tests on 28 metals, its plasma frequencies missed the measured ones by 13% in the median and were mostly too high, most of all in the magnets Fe and FeSn, at 1.7 and 2.6 times the measured."}, "notes": ["BoltzTraP2 interpolated the bands from 8588 irreducible k-points. The sums over the Fermi surface are at 300 K, without spin–orbit coupling. The plasma frequency is Drude's, unscreened. All electrons are taken to have one mean free path λ, which isn't calculated. Correlations that make electrons heavier are left out."], "values": {"plasma_frequency_eV": 5.68, "rms_fermi_velocity_1e5_m_per_s": 6.95, "resistivity_times_mean_free_path_1e-16_ohm_m2": 11.2, "lowest_plasma_frequency_eV": 5.34, "highest_plasma_frequency_eV": 6.02, "resistivity_times_mean_free_path_along_best_axis_1e-16_ohm_m2": 10.1, "resistivity_times_mean_free_path_along_worst_axis_1e-16_ohm_m2": 11.8}, "structure": {"cell": {"a": 11.127, "b": 3.714, "c": 8.398, "beta": 115.91}, "sites": [["Pd", "2a", 0, 0, 0], ["Pd", "4i", 0.1565, 0, 0.4933], ["Pd", "4i", 0.2544, 0, 0.2435], ["Cu", "2d", 0, 0.5, 0.5], ["Cu", "4i", 0.0838, 0, 0.7558], ["Cu", "4i", 0.3332, 0, 0.9999], ["Cu", "4i", 0.4204, 0, 0.7523]], "relaxed_in": "r²SCAN", "starting_structure": "a calculated one from the Alexandria database"}, "ground_state": {"method": "r²SCAN", "program": "dft", "energy_above_hull_meV_per_atom": 20, "magnetic_order": "none"}, "notes_on_the_results": {"notes": ["The plasma frequency is 6.02 eV at 18° from a, 5.67 along b and 5.34 at 18° from the normal to the ab plane, with a root mean square of 5.68. On their own k-mesh, these sums have 0.33 states per eV and atom at the Fermi level.", "The resistivity times λ is 10.1 × 10⁻¹⁶ Ω m² at 12° from a and 11.8 across that direction, with a harmonic mean of 11.2."]}, "run_times": {"this_property": ["r²SCAN single point with band energies, 26 runs (12 atoms, 288 k-points): from 16 s (bands at 144 k-points) to 30 s (bands at 396 k-points) on 16 vCPUs (AMD EPYC), summing to 9.9 min.", "BoltzTraP2, band interpolation and Boltzmann transport, 4 runs (12 atoms): from 13 s (6 bands, 144 irreducible k-points) to 52 s (7 bands, 2,886 irreducible k-points) on 4 vCPUs (AMD EPYC), summing to 96 s.", "BoltzTraP2, band interpolation and Boltzmann transport (12 atoms, 7 bands, 8,588 irreducible k-points): 3.6 min on 32 vCPUs (Intel Xeon).", "Together these used 4.7 vCPU-hours."]}}